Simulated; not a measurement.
{"formula": "MgCuP", "space_group": "Pnma", "property": "point defect", "of": {"defect": "interstitial Cu"}, "method": {"name": "r²SCAN supercell at one k-point, searched from several starting structures in PBEsol, corrected for its size, and set against HSE06's band edges", "program": "VASP 6.6.1, with our DFT code for the band edges and the permittivity, and pydefect 0.10.1 for the correction", "known_error": "This sort of defect wasn't checked systematically, but donors' levels deeper than 0.1 eV were 0.4 eV from measured ones on average, and anion vacancies' 0.6 eV; formation energies were 0.5 eV off for Schottky and Frenkel pairs, nearly all in halides, and a like calculation of neutral oxygen vacancies was 0.8 eV off."}, "notes": ["Charges from +3 to −1 were calculated, in a supercell of 48 atoms whose images lie 9.6 Å apart. There, at one mean-value k-point, away from Γ, VASP relaxed nine defect structures with PBEsol, and then, with r²SCAN, the best at each charge that the defect held. A relaxation stops, often at its first step in the second functional, once it is predicted to gain under 4 meV more in the first or 8 meV in the second, and that gain is counted. One that runs out of steps may have up to 50 meV left. The size correction (after Kumagai and Oba) uses a static permittivity of 20 to 23 by axis.", "Aligned by the mean electrostatic potential, HSE06's valence-band top lies 0.41 eV below r²SCAN's, and its conduction-band bottom 0.12 eV below r²SCAN's, whose gap is 0.21 eV with the supercell's settings. Unless it is said below, a deep level stays put while those edges move, so its depth changes by that edge's shift.", "Where Cu has a partly filled d or f shell, its levels are less sure, since r²SCAN misplaces such a shell.", "Only its likeliest places were calculated, so a lower one may have been missed. Only the nearest neighbours are listed, so longer bonds may be left out."], "caution": "The crystal's structure or ground state is in some doubt; see the notes after the results.", "structure": {"cell": {"a": 6.494, "b": 3.824, "c": 7.089}, "sites": [["Mg", "4c", 0.0311, 0.25, 0.1802], ["Cu", "4c", 0.1253, 0.25, 0.5615], ["P", "4c", 0.2537, 0.25, 0.8785]], "relaxed_in": "r²SCAN", "starting_structure": "a calculated one from the Materials Project"}, "values": {"host_band_gap_eV": 0.49, "stable_charges": [1, 0], "transition_levels": [{"charges": "+1/0", "above_valence_band_eV": 0.48, "below_conduction_band_eV": 0.01, "kind": "shallow donor"}], "formation_energy_with_fermi_level_at_valence_band_top_eV": {"+1": 1.82, "0": 2.3}, "formation_energy_with_fermi_level_in_mid_gap_eV": 2.06, "growth_for_these_energies": {"favours_the_defect": "most", "chemical_potentials_from_elements_at_0_K_eV": {"Cu": 0.0}, "in_equilibrium_with": ["elemental Cu"]}, "opposite_growth": {"chemical_potentials_from_elements_at_0_K_eV": {"Cu": -0.09}, "in_equilibrium_with": ["solid Mg₃P₂ from the Materials Project", "solid CuP₂ from the Materials Project"], "adds_to_formation_energy_eV": 0.09}}, "ground_state": {"method": "r²SCAN", "program": "our DFT code", "energy_above_hull_meV_per_atom": 0, "magnetic_order": "none"}, "notes_on_the_results": {"notes": ["The level (+1/0) is shallow: no deeper state of its electron was found by a search that began in PBEsol, and a hydrogen-like model with a calculated band mass of 0.34 free-electron masses binds it by under 0.01 eV.", "At a charge of +1, it has 1 Cu at 2.26 Å, 4 P at 2.29 to 2.60 Å and 3 Mg at 2.38 to 2.41 Å.", "The remaining notes are on the crystal's structure and ground state.", "In r²SCAN, a gap as narrow as this crystal's is often half the real one, or less."]}, "run_times": {"this_property": ["Our DFT code, r²SCAN single point (12 atoms, 54 k-points): 8 s on 4 vCPUs (AMD EPYC).", "Our DFT code, HSE06 single point with band energies (12 atoms, 108 k-points, bands at 3 k-points): 89 s on 16 vCPUs (AMD EPYC).", "Our DFT code, r²SCAN single point with band energies (12 atoms, 108 k-points, bands at 4 k-points): 9 s on 4 vCPUs (AMD EPYC).", "Our DFT code, r²SCAN DFPT Γ-point phonons, permittivity and Born charges with their ground state (12 atoms, 128 k-points, 432-point k-mesh for the density and further k-points of its own for the field's response): 1.9 min on 16 vCPUs (AMD EPYC).", "pydefect, finite-size charge corrections, 9 runs: 2 to 3 s each on 4 vCPUs, summing to 24 s.", "Its runs, timed or not, include those on the perfect crystal, and any on an element, but not those behind its hull of competing phases."]}}